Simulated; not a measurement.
{"formula": "TbVO4", "space_group": "I4_1/amd", "property": "infrared spectrum", "method": {"name": "r²SCAN, from the harmonic vibrations at Γ and the Born charges", "program": "our DFT code", "known_error": "In our tests of r²SCAN on 200 measured infrared and Raman lines of 41 crystals, half of the frequencies were within 1.6% and nine in ten within 7%, soft ones worst, but no intensity was compared with a measurement; none of those tests used our PAW files with 4f in the core."}, "notes": ["By symmetry, the optical modes are 2A1g + 4B1g + B2g + 5Eg, seen in Raman spectra alone; 3A2u + 4Eu, seen in infrared spectra alone; and A1u + A2g + B1u + 2B2u, seen in neither.", "Only a few kinds of bond are examined in naming a mode's motion, so it may also stretch others.", "The lines are at their harmonic, transverse frequencies. Stability away from Γ wasn't calculated. Intensities are areas, averaged over directions and for a mole of the formula as it's written. A relative one has the largest as 100, and is null where symmetry forbids the line. Brackets give the direction of the field that is absorbed. Only the main shares of the kinetic energy are given.", "The remaining notes are on the crystal's structure and ground state.", "Tb is calculated as trivalent, with its 4f electrons held in the core, so their moment and levels are left out. Its PAW file is pslibrary's, regenerated with an added f projector that was set by agreement with VASP.", "Tb's filled 4f level can really lie above the anions' bands, and narrow the gap greatly.", "The gap in r²SCAN is usually too narrow, unless a real 4f level lies inside it."], "structure": {"origin_choice": 2, "cell": {"a": 7.157, "c": 6.291}, "sites": [["Tb", "4a", 0, 0.75, 0.125], ["V", "4b", 0, 0.25, 0.375], ["O", "16h", 0, 0.0667, 0.2015]], "relaxed_in": "r²SCAN", "starting_structure": "a measured one from the Crystallography Open Database"}, "values": {"infrared_active_lines": 7, "strongest_line_cm-1": 794, "its_intensity_km_per_mol": 2803, "total_intensity_km_per_mol": 5608, "highest_polar_longitudinal_frequency_cm-1": 968, "lines": [{"frequency_cm-1": 91, "symmetry": "B1u", "relative_intensity": null, "raman_active": false, "kinetic_energy": "O 100%", "motion": "turns VO₄ groups"}, {"frequency_cm-1": 117, "symmetry": "Eg", "relative_intensity": null, "raman_active": true, "kinetic_energy": "Tb 78%"}, {"frequency_cm-1": 126, "symmetry": "B1g", "relative_intensity": null, "raman_active": true, "kinetic_energy": "Tb 93%"}, {"frequency_cm-1": 159, "symmetry": "Eg", "relative_intensity": null, "raman_active": true, "kinetic_energy": "O 76%"}, {"frequency_cm-1": 177, "symmetry": "A2g", "relative_intensity": null, "raman_active": false, "kinetic_energy": "O 100%", "motion": "turns VO₄ groups"}, {"frequency_cm-1": 178, "symmetry": "Eu (⊥ c)", "relative_intensity": 12, "raman_active": false, "kinetic_energy": "O 36%, Tb 35%, V 29%"}, {"frequency_cm-1": 213, "symmetry": "A2u (∥ c)", "relative_intensity": 21, "raman_active": false, "kinetic_energy": "O 48%, Tb 40%", "motion": "shifts VO₄ groups"}, {"frequency_cm-1": 249, "symmetry": "Eg", "relative_intensity": null, "raman_active": true, "kinetic_energy": "O 58%, V 31%", "motion": "stretches Tb–O"}, {"frequency_cm-1": 260, "symmetry": "B1g", "relative_intensity": null, "raman_active": true, "kinetic_energy": "O 52%, V 42%", "motion": "shifts VO₄ groups"}, {"frequency_cm-1": 260, "symmetry": "Eu (⊥ c)", "relative_intensity": 6, "raman_active": false, "kinetic_energy": "O 93%", "motion": "stretches Tb–O"}, {"frequency_cm-1": 266, "symmetry": "B2g", "relative_intensity": null, "raman_active": true, "kinetic_energy": "O 100%", "motion": "bends VO₄ groups"}, {"frequency_cm-1": 311, "symmetry": "Eu (⊥ c)", "relative_intensity": 0, "raman_active": false, "kinetic_energy": "O 80%, V 20%", "motion": "bends VO₄ groups"}, {"frequency_cm-1": 348, "symmetry": "A1u", "relative_intensity": null, "raman_active": false, "kinetic_energy": "O 100%", "motion": "bends VO₄ groups"}, {"frequency_cm-1": 387, "symmetry": "A1g", "relative_intensity": null, "raman_active": true, "kinetic_energy": "O 100%", "motion": "bends VO₄ groups"}, {"frequency_cm-1": 391, "symmetry": "Eg", "relative_intensity": null, "raman_active": true, "kinetic_energy": "O 88%", "motion": "bends VO₄ groups"}, {"frequency_cm-1": 454, "symmetry": "A2u (∥ c)", "relative_intensity": 2, "raman_active": false, "kinetic_energy": "O 66%, V 32%", "motion": "bends VO₄ groups"}, {"frequency_cm-1": 460, "symmetry": "B2u", "relative_intensity": null, "raman_active": false, "kinetic_energy": "O 100%", "motion": "bends VO₄ groups"}, {"frequency_cm-1": 489, "symmetry": "B1g", "relative_intensity": null, "raman_active": true, "kinetic_energy": "O 78%, V 22%", "motion": "bends VO₄ groups"}, {"frequency_cm-1": 794, "symmetry": "Eu (⊥ c)", "relative_intensity": 100, "raman_active": false, "kinetic_energy": "O 68%, V 32%", "motion": "stretches V–O antisymmetrically"}, {"frequency_cm-1": 823, "symmetry": "A2u (∥ c)", "relative_intensity": 60, "raman_active": false, "kinetic_energy": "O 62%, V 37%", "motion": "stretches V–O antisymmetrically"}, {"frequency_cm-1": 833, "symmetry": "B1g", "relative_intensity": null, "raman_active": true, "kinetic_energy": "O 68%, V 32%", "motion": "stretches V–O antisymmetrically"}, {"frequency_cm-1": 845, "symmetry": "Eg", "relative_intensity": null, "raman_active": true, "kinetic_energy": "O 70%, V 30%", "motion": "stretches V–O antisymmetrically"}, {"frequency_cm-1": 899, "symmetry": "B2u", "relative_intensity": null, "raman_active": false, "kinetic_energy": "O 100%", "motion": "stretches V–O symmetrically"}, {"frequency_cm-1": 915, "symmetry": "A1g", "relative_intensity": null, "raman_active": true, "kinetic_energy": "O 100%", "motion": "stretches V–O symmetrically"}]}, "measured": ["The measured highest Raman-active phonon that isn't an LO mode is 885 cm⁻¹, at room temperature, by Raman spectroscopy (quoted by Errandonea and Garg, arXiv:1805.12418, 2018).", "A measured frequency includes anharmonicity, which a harmonic one leaves out, and a mode that the measurement doesn't see can lie higher."], "ground_state": {"method": "r²SCAN", "program": "our DFT code", "energy_above_hull_meV_per_atom": 0, "magnetic_order_without_4f_moments": "none"}, "notes_on_the_results": {"notes": ["The Born charges, as means over directions and each element's atoms, are 4.42 for Tb, 3.82 for V and −2.06 for O. A line's dipole needn't follow from the mean Born charges, since their principal values run from −3.89 to −0.79 for O.", "The remaining notes are on the crystal's structure and ground state.", "An estimate puts this formula's other structure higher. It rests on a stored DFT result in our DFT code's r²SCAN+rVV10, shifted by a fit to the scale of our DFT code's r²SCAN. Only the shift depends on a structure that a learned potential relaxed."]}, "run_times": {"this_property": ["Our DFT code, r²SCAN DFPT Γ-point phonons, permittivity and Born charges with their ground state (12 atoms, 4×4×4 k-mesh): 3.9 min on 16 vCPUs (Intel Xeon)."]}}